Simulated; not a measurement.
{"formula": "Tl2NpS2Cl2", "space_group": "C2/m", "property": "magnetic ordering temperature, exchange couplings and magnons", "method": {"name": "r²SCAN+rVV10 fit to collinear orders' energies, with a classical Monte Carlo", "program": "The DFT code and UppASD 6.0.2", "known_error": "Our tests had too few crystals with such spins to give its error."}, "notes": ["These values belong to the calculated collinear order, which may well not be the real one, and another order would have others.", "The couplings are from the energies of collinear orders, with the relaxed crystal held. 14 runs were made, in cells of up to 28 atoms. The k-meshes have 12 to 30 points.", "The Curie–Weiss temperature is much rougher than an ordering temperature, and can have the wrong sign where couplings compete.", "With the same couplings, quantum spins S would have mean-field and Curie–Weiss temperatures (S + 1)/S times as large as these classical ones.", "The remaining notes are on the crystal's structure and ground state.", "A partly filled 5f shell has several states in r²SCAN, and a calculation can end in one that is up to 0.1 eV per atom above the lowest, with another gap and another ranking of the magnetic orders. An order of the 5f electrons can distort a crystal far more here than it really does: in our tests it strained a cubic one by 3.5%.", "The ground state's moments on neptunium are the spins alone, without the orbital moments that spin–orbit coupling brings. The real moments on neptunium, and their order, may be quite different, or they may vanish.", "r²SCAN puts the filled 5f levels of neptunium too high and the empty ones too low, so the real gap may be much wider than r²SCAN's.", "With spin–orbit coupling a gap in r²SCAN+rVV10 is usually too narrow, so it needn't be nearer the real one than the gap without.", "r²SCAN+rVV10 can choose the wrong magnetic order, or give one to a crystal that really has none."], "caution": "Some of these results are doubtful; see the notes after them.", "values": {"neel_temperature_K": null}, "structure": {"cell": {"a": 14.947, "b": 5.298, "c": 5.24, "beta": 95.5}, "sites": [["Tl", "4i", 0.3647, 0, 0.4529], ["Np", "2a", 0, 0, 0], ["S", "2b", 0, 0.5, 0], ["S", "2c", 0, 0, 0.5], ["Cl", "4i", 0.1764, 0, 0.0476]], "relaxed_in": "r²SCAN+rVV10", "starting_structure": "a calculated one from the Alexandria database"}, "ground_state": {"method": "r²SCAN+rVV10", "program": "dft", "energy_above_hull_meV_per_atom": 68, "magnetic_order": "antiferromagnetic"}, "notes_on_the_results": {"notes": ["The fit is too poor for any of the figures below to be given as a value. Such a misfit comes from couplings of more than two spins, from orbitals that are filled differently in different orders, or from longer couplings than could be fitted.", "They are fitted to E = −Σ J e·e over pairs of unit vectors, so a positive J favours parallel spins. There are 5 couplings, out to 9.1 Å, which take in those of longer bonds. Of the couplings, 4 are too small to tell from none, and taken as none. The fit misses the energies by 56 meV per spin, where those energies span 240 meV per spin. The spins are Np 3.0 μB, by the orders' net moments. Spin–orbit coupling is left out, and the functional describes the f moments of Np badly, so what follows may be far from the truth.", "The chief couplings in meV, each with the first atom's number of such neighbours and how their spins lie: Np–Np +17.1 (4 at 7.93 Å, opposed).", "All of one atom's couplings add up to: Np −68.4 meV. In such a sum each counts as positive where it favours this order. In the model, parallel spins lie 68 meV per spin below this order, with the structure held.", "Cooled in UppASD, the model ends in a spiral or canted state, 68 meV per spin below this order. In that state the Np–Np pairs at 7.93 Å that are opposed in this order have a mean cosine of +1.00. The gain is under twice what the fit misses its own energies by, so it doesn't show which state is really lower.", "In a classical Monte Carlo (UppASD) the cooled state orders at 112 K, against 265 K in mean field. That state isn't the collinear order that was calculated. In one direction its order has next to no stiffness, since its layers or chains are hardly coupled or since couplings cancel, and a lone layer or chain of such spins never quite orders. So the Monte Carlo's figure is only an estimate: the temperature at which the order spreads across the finite sample that was simulated, or across one of its layers. Whether and where the real crystal orders would depend on its anisotropy and on quantum fluctuations, which are left out. The Curie–Weiss temperature is +265 K for these classical spins.", "The remaining notes are on the crystal's structure and ground state.", "The crystal's relaxation began in space group I4/mmm with 7 atoms in the primitive cell, and didn't keep that symmetry."]}, "run_times": {"this_property": ["r²SCAN+rVV10 single point, 14 runs (spin-polarised): from 72 s (14 atoms, 30 k-points) to 4.0 min (28 atoms, 18 k-points) on 16 vCPUs (Intel Xeon), summing to 34 min.", "UppASD, classical Heisenberg Monte Carlo temperature scan with the model's ground state (2 spins and 4 couplings per cell, supercells of some thousands of spins): 1.8 min on 16 vCPUs (AMD EPYC).", "Together these used 9.7 vCPU-hours."]}}